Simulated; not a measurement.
{"formula": "Nb2Ru3Si2", "space_group": "R3m", "property": "electronic permittivity and Born charges", "method": {"name": "HSE06 perturbation theory, with the ions held, on the structure from r²SCAN", "program": "dft", "known_error": "In our tests of HSE06 on 19 crystals without moments, the electronic permittivity was typically 2% from the measured one, and at worst 35% too low."}, "notes": ["The indices and the reflectance, at normal incidence, hold well below the gap and above the vibrations, and the polarisability is by Clausius and Mossotti's relation. A single permittivity is a mean over directions, and the single index and the reflectance follow from the mean electronic permittivity. The principal indices are listed lowest first, and the birefringence is their spread.", "Tensors have x along a and y in the plane of a and b, and a Born tensor is that of the atom at its site's listed position, with a row for each direction of the field. An element's sites are numbered in the structure's order.", "The structure's stability wasn't tested in HSE06.", "The remaining notes are on the crystal's structure and ground state.", "In an intermetallic compound, boride, carbide or silicide of a transition metal, the gap in r²SCAN can be too wide as well as too narrow."], "caution": "Some of these results are doubtful; see the notes after them.", "structure": {"cell": {"a": 4.24, "c": 20.675}, "sites": [["Nb", "3a", 0, 0, 0], ["Nb", "3a", 0, 0, 0.4889], ["Ru", "3a", 0, 0, 0.1217], ["Ru", "3a", 0, 0, 0.6185], ["Ru", "3a", 0, 0, 0.871], ["Si", "3a", 0, 0, 0.2504], ["Si", "3a", 0, 0, 0.7412]], "relaxed_in": "r²SCAN", "starting_structure": "a calculated one from the Open Quantum Materials Database"}, "values": {"electronic_permittivity": 22.2, "refractive_index": 4.71, "principal_refractive_indices": [4.638, 4.751, 4.751], "birefringence": 0.113, "reflectance_below_the_gap": 0.422, "electronic_polarisability_Å3_per_formula_unit": 22.4, "electronic_permittivity_tensor": [[22.6, 0, 0], [0, 22.6, 0], [0, 0, 21.5]], "born_charges_e": [{"site": "Nb1", "mean": 6.05, "tensor": [[5.34, 0, 0], [0, 5.34, 0], [0, 0, 7.48]]}, {"site": "Nb2", "mean": 7.02, "tensor": [[8.05, 0, 0], [0, 8.05, 0], [0, 0, 4.96]]}, {"site": "Ru1", "mean": -7.43, "tensor": [[-7.51, 0, 0], [0, -7.51, 0], [0, 0, -7.26]]}, {"site": "Ru2", "mean": -7.91, "tensor": [[-7.94, 0, 0], [0, -7.94, 0], [0, 0, -7.83]]}, {"site": "Ru3", "mean": -4.59, "tensor": [[-4.86, 0, 0], [0, -4.86, 0], [0, 0, -4.04]]}, {"site": "Si1", "mean": 3.81, "tensor": [[4.25, 0, 0], [0, 4.25, 0], [0, 0, 2.94]]}, {"site": "Si2", "mean": 3.03, "tensor": [[2.68, 0, 0], [0, 2.68, 0], [0, 0, 3.74]]}]}, "ground_state": {"method": "r²SCAN", "program": "dft", "energy_above_hull_meV_per_atom": 45, "magnetic_order": "none"}, "notes_on_the_results": {"notes": ["Those differ slightly, which adds to the error of any difference between the runs, and can by itself fail a check.", "The field's first k-mesh was too coarse, so HSE06's response is from a finer one.", "Where the gap without exact exchange is narrow or closed, as it is here, HSE06's electronic permittivity can be far off."]}, "run_times": {"this_property": ["HSE06 single point (7 atoms, 108 k-points): 16 s on 16 vCPUs (Intel Xeon).", "HSE06 DFPT permittivity and Born charges with their ground state (7 atoms, 108 k-points): 4.0 min on 16 vCPUs (Intel Xeon).", "r²SCAN DFPT permittivity and Born charges with their ground state (7 atoms, 108 k-points): 2.0 min on 4 vCPUs (Intel Xeon).", "r²SCAN DFPT permittivity and Born charges with their ground state (7 atoms, 392 k-points, further k-points of its own for the field's response): 24 s on 16 vCPUs (AMD EPYC).", "HSE06 DFPT permittivity and Born charges with their ground state (7 atoms, 256 k-points, further k-points of its own for the field's response): 66 s on 32 vCPUs (Intel Xeon).", "Together these used 2.0 vCPU-hours."]}}